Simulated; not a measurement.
{"molecule": "AlMe2(iPr-amd)", "what": "The cross section and rate for the ionisation of (N,N'-diisopropylacetamidinato)dimethylaluminium by electrons, with its polarisability, in the gas", "formula": "C10H23AlN2", "ligands": {"Me": "methyl", "iPr-amd": "N,N'-diisopropylacetamidinato"}, "about": "Each species is calculated as one molecule in vacuum, in its lowest form found. Molecules are chosen to fill series, and some have never been made.", "series": ["The ions of MMe2(iPr-amd), in the gas", "The ions of AlMe2X, in the gas"], "method": {"structure": "The lowest form found of the neutral, a singlet, from starts that the learned potential OrbMol-v2 proposed. It was relaxed in ωB97X-D3(BJ), in PySCF.", "cross_section": "The binary-encounter-Bethe (BEB) model of Kim and Rudd (Phys. Rev. A 50, 3954), a formula with no fitted constant, on the binding and kinetic energies of Hartree–Fock orbitals from PySCF 2.15.1. Those are in def2-TZVP. The level with the largest share (100%) of the orbital that ωB97X-D3(BJ)'s ion lacks is moved to ωB97M-V's vertical ionisation energy, as is any that lies above that, and the others keep Hartree–Fock's energies, which are often too deep. The rates depend strongly on those levels, so they're rougher than the peak. It's the total over all the ions that a collision gives, but leaves out excitation followed by autoionisation. Orbitals of like energies are listed together. Atoms beyond Ne have that basis uncontracted, and SBKJC core potentials, after Huo and Kim (Chem. Phys. Lett. 319, 576). Ionisation from those cores is left out.", "on_G₀W₀'s_levels": "The same sum, on ωB97X-D3(BJ)'s orbitals in that basis, with their binding energies from PySCF's G₀W₀ (density-fitted, by analytic continuation), and with no level moved. Each estimates a band of the photoelectron spectrum, without spin–orbit coupling, though beyond about 20 eV a real band often breaks up into satellites. Levels that DFT puts deeper than 40 eV only keep DFT's energies, and are marked so. A level's make-up is Löwdin's, in the free atoms' orbitals.", "dipole_and_polarisability": "ωB97M-V without its VV10 term, in PySCF, with all electrons in x2c-TZVPPall and diffuse functions. The polarisability is the electronic part alone, from the dipole in small static fields."}, "checks_against_measurements": ["On 13 measured peak cross sections of main-group molecules (etchants, CO2 and halides of Si, Ga, Ge and Sn), BEB on Hartree–Fock's levels is off by a mean of 1.54 Å² (20.6%), and it misses the limits that were set beforehand (20% in values, 50% in their differences, and 85% of those with the right sign). Its mean signed error is -9.8%, and its largest is 3.71 Å². Its differences between related molecules are 38% off, and 10 of the 11 that are clearly not zero have the right sign. On those 13, BEB on G₀W₀'s levels is off by 22.7%, and misses the limits too. On 7 more (alcohols, oxides of nitrogen and C2H2), which are too few to judge, the two are off by 12.5% and 20.6%, or 16.1% and 19.5% with a rough value for SiMe4.", "The rates, and the cross sections away from the peak, aren't checked.", "On 240 measured photoelectron bands up to 20 eV, of 50 small closed-shell molecules with no metal (matched in order), G₀W₀ is off by a mean of 0.24 eV (1.6%) and at most 1.0 eV, which passes the limit of 3% that was set beforehand. On 58 measured first bands of closed shells, many with heavy atoms, G₀W₀ is off by a mean of 0.15 eV (1.3%) and at most 0.5 eV, which passes the limit of 3% that was set beforehand. Radicals' aren't checked.", "On 16 measured polarisabilities (of hydrides, halides, three metallocenes and OsO4), ωB97M-V is off by a mean of 0.31 Å³ (3.6%), which passes the limit of 6% that was set beforehand, as do its trends. It had no case like this one, so this counts as unchecked."], "vertical_ionisation_energy_eV": {"ωB97M-V": 7.81, "PBE0-D3(BJ)": 7.63, "r²SCAN-D4": 7.54, "B2GP-PLYP-D3(BJ)": 7.86}, "Hartree–Fock_orbitals_[binding_eV,kinetic_eV,electrons]": [[9.0, 46.2, 2, "moved to the ionisation energy"], [9.8, 28.3, 2], [10.7, 34.8, 2], [12.2, 37.9, 2], [12.5, 36.4, 2], [13.0, 29.4, 2], [13.3, 37.8, 2], [13.4, 31.0, 2], [13.6, 25.6, 6], [13.8, 25.3, 2], [14.0, 31.0, 4], [14.2, 34.1, 2], [14.7, 28.5, 6], [15.5, 29.3, 4], [16.0, 27.6, 2], [16.6, 28.2, 4], [17.1, 27.3, 2], [18.2, 32.1, 2], [18.7, 31.1, 2], [19.9, 36.2, 2], [21.2, 38.4, 2], [23.0, 39.6, 2], [23.9, 31.7, 4], [25.4, 34.9, 4], [27.4, 39.5, 4], [29.1, 37.6, 2], [32.0, 46.9, 2], [35.0, 48.0, 2], [305.6, 435.9, 20], [422.7, 601.8, 4]], "BEB_cross_section_Å²": {"8 eV": 0.0335, "10 eV": 0.448, "12 eV": 1.24, "15 eV": 3.73, "20 eV": 10.8, "30 eV": 21.5, "50 eV": 30.6, "70 eV": 32.6, "100 eV": 31.8, "200 eV": 25.2, "500 eV": 14.7, "1000 eV": 8.9}, "its_peak": {"eV": 75, "Å²": 32.6}, "BEB_rate_coefficient_for_Maxwellian_electrons_m³_per_s": {"kT = 2 eV": {"value": 8.1e-16, "with_the_methods'_highest_and_lowest_ionisation_energies": [7.9e-16, 8.9e-16]}, "kT = 3 eV": {"value": 6e-15, "with_the_methods'_highest_and_lowest_ionisation_energies": [6e-15, 6.3e-15]}, "kT = 5 eV": {"value": 3.9e-14, "with_the_methods'_highest_and_lowest_ionisation_energies": [3.9e-14, 4e-14]}, "kT = 10 eV": {"value": 2.1e-13, "with_the_methods'_highest_and_lowest_ionisation_energies": [2.1e-13, 2.2e-13]}}, "on_G₀W₀'s_levels": {"G₀W₀_levels_[binding_eV,kinetic_eV,electrons,make-up]": [[8.1, 48.1, 2, "84% N 2p"], [9.1, 29.0, 2, "77% C 2p"], [9.8, 37.0, 2, "51% C 2p, 28% N 2p"], [11.1, 40.2, 2, "39% N 2p, 26% C 2p"], [11.6, 36.3, 2, "64% C 2p"], [12.2, 29.3, 2, "60% C 2p, 26% H 1s"], [12.4, 38.4, 2, "58% C 2p, 22% H 1s"], [12.6, 32.0, 2, "61% C 2p, 32% H 1s"], [12.9, 26.4, 6, "59% C 2p, 36% H 1s"], [13.0, 32.1, 6, "48% C 2p, 28% H 1s"], [13.1, 25.9, 2, "56% C 2p, 36% H 1s"], [13.8, 29.2, 6, "57% C 2p, 35% H 1s"], [14.4, 30.0, 4, "65% C 2p, 26% H 1s"], [14.9, 28.4, 2, "60% C 2p, 32% H 1s"], [15.4, 28.8, 4, "66% C 2p, 24% H 1s"], [15.6, 27.8, 2, "57% C 2p"], [16.6, 32.6, 2, "57% C 2p"], [17.0, 31.1, 2, "54% C 2p, 25% N 2p"], [17.7, 36.0, 2, "41% C 2p"], [19.0, 39.5, 2, "30% C 2p, 28% H 1s"], [20.4, 40.6, 2, "29% C 2s, 23% N 2p"], [21.0, 32.4, 4, "51% C 2s, 39% H 1s"], [22.4, 35.8, 4, "48% C 2s, 33% H 1s"], [23.7, 43.4, 2, "38% C 2s, 22% C 2p"], [23.8, 37.7, 2, "43% C 2s, 26% H 1s"], [25.2, 38.6, 2, "59% C 2s"], [27.0, 47.1, 2, "35% N 2s, 29% C 2s"], [29.5, 48.6, 2, "40% N 2s, 32% C 2s"], [279.6, 435.5, 20, "99% C 1s", "DFT's"], [391.6, 601.3, 4, "100% N 1s", "DFT's"]], "BEB_cross_section_Å²": {"10 eV": 0.482, "12 eV": 1.53, "15 eV": 5.29, "20 eV": 13.7, "30 eV": 25.7, "50 eV": 35.1, "70 eV": 36.9, "100 eV": 35.6, "200 eV": 27.9, "500 eV": 16.2, "1000 eV": 9.77}, "its_peak": {"eV": 72, "Å²": 36.9}, "BEB_rate_coefficient_for_Maxwellian_electrons_m³_per_s": {"kT = 2 eV": 1e-15, "kT = 3 eV": 7.7e-15, "kT = 5 eV": 5e-14, "kT = 10 eV": 2.6e-13}, "agreement": "Its first level, at 8.12 eV, is 4% above ωB97M-V's vertical ionisation energy. Its peak is 13% above that on Hartree–Fock's levels, and its rate at kT = 3 eV is 28% above theirs."}, "in_ωB97M-V": {"dipole_moment_D": 3.96, "mean_polarisability_Å³": 24.5}, "atoms_in_ωB97X-D3(BJ)_Å": "Al 0.000 0.000 0.000; C -0.783 -1.789 0.194; H -0.765 -2.351 -0.757; H -1.841 -1.744 0.509; H -0.244 -2.395 0.942; C -0.792 1.299 -1.240; H -1.838 1.537 -0.975; H -0.233 2.250 -1.251; H -0.812 0.920 -2.278; C 0.267 3.025 2.600; C 0.206 1.512 2.832; C -1.213 1.056 3.168; N 0.643 0.785 1.656; C 1.900 0.607 1.262; C 3.123 1.010 2.040; N 1.939 0.031 0.066; C 3.137 -0.429 -0.610; C 3.471 -1.870 -0.208; C 2.916 -0.309 -2.117; H -0.079 3.579 3.488; H -0.373 3.299 1.746; H 1.293 3.351 2.371; H 0.857 1.260 3.691; H -1.242 -0.031 3.339; H -1.592 1.565 4.068; H -1.892 1.287 2.331; H 2.867 1.350 3.051; H 3.824 0.167 2.115; H 3.640 1.829 1.516; H 3.989 0.220 -0.336; H 2.634 -2.536 -0.472; H 3.633 -1.952 0.878; H 4.378 -2.228 -0.721; H 2.688 0.730 -2.397; H 3.804 -0.640 -2.678; H 2.064 -0.938 -2.425", "run_times": ["ωB97X-D3(BJ) relaxations of a neutral species, with its vibrations, and its single points in four functionals and with spin–orbit coupling, and its ions at that structure, its Hartree–Fock orbitals and its dipole in small fields, in PySCF (36 atoms): 2,072 s on 16 vCPUs (AMD EPYC).", "ωB97X-D3(BJ) single points of a neutral and its cation, with the neutral's Hartree–Fock orbitals and G0W0 levels, in PySCF (36 atoms): 705 s on 16 vCPUs (AMD EPYC)."]}